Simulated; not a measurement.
{"formula": "SmFe3(BO3)4", "space_group": "R32", "property": "piezoelectric response", "method": {"name": "r²SCAN+U (U = 2.5 eV on Fe), from the Berry phases and stresses of strained cells, the Born charges and the vibrations at Γ, at 0 K, with those charges from Berry phases, and with the electronic permittivity in HSE06, in its magnetic order", "program": "our DFT code", "known_error": "In our tests of r²SCAN on three crystals like wurtzite, d₃₃ was 2 to 20% from the measured one, and a soft crystal's coefficients, or those whose electrons' and atoms' parts largely cancel, can be much further off; none of those tests used our PAW files with 4f in the core or was on a magnet."}, "notes": ["Perturbation theory here doesn't take r²SCAN with spin, so the electronic permittivity, on which k² and g rest in part, is HSE06's. In our tests HSE06's electronic permittivity was 5% below the measured one in MnO, and 7 to 25% below PBEsol+U's in four oxides.", "The coefficients are the independent ones of one domain, in Voigt's notation, with x along a and y in the plane of a and b. e is for a held strain, and d for a free crystal. Both change sign in the inverted crystal.", "The remaining notes are on the crystal's structure and ground state.", "Sm is calculated as trivalent, with its 4f electrons held in the core, so their moment and levels are left out. Its PAW file is pslibrary's, regenerated with an added f projector that was set by agreement with VASP.", "Sm's empty 4f level may really lie below the conduction band, and narrow the gap.", "In our tests on oxides, the gap in r²SCAN with a U missed measured ones by 0.5 eV on average, and was about as often too wide as too narrow.", "r²SCAN+U can choose the wrong magnetic order, or give one to a crystal that really has none."], "caution": "The crystal's structure or ground state is in some doubt; see the notes after the results.", "structure": {"cell": {"a": 9.59, "c": 7.614}, "sites": [["Sm", "3a", 0, 0, 0], ["Fe", "9d", 0.4509, 0, 0], ["B", "3b", 0, 0, 0.5], ["B", "9e", 0.5517, 0, 0.5], ["O", "9e", 0.1437, 0, 0.5], ["O", "9e", 0.4083, 0, 0.5], ["O", "18f", 0.0241, 0.8119, 0.1835]], "relaxed_in": "r²SCAN+U (U = 2.5 eV on Fe)", "starting_structure": "a measured one from the Crystallography Open Database"}, "values": {"largest_longitudinal_e_C_per_m2": 0.98, "largest_longitudinal_d_pC_per_N": 10.8, "largest_shear_d_pC_per_N": 25.2, "size_of_hydrostatic_d_pC_per_N": 0.0, "largest_longitudinal_g_mV_m_per_N": 73.9, "largest_thickness_coupling_k2_percent": 2.4, "largest_shear_thickness_coupling_k2_percent": 12.6, "largest_clamped_film_e31f_C_per_m2": 1.69, "largest_harvesting_figure_GPa": 23.6, "e_C_per_m2": {"e11": -0.98, "e14": 0.35}, "d_pC_per_N": {"d11": -10.8, "d14": 19.4}, "elastic_constants_GPa": {"C11": 334, "C12": 191, "C13": 112, "C33": 212, "C44": 50.5, "C14": 29.0}}, "ground_state": {"method": "r²SCAN+U", "program": "our DFT code", "energy_above_hull_meV_per_atom": 16, "magnetic_order_without_4f_moments": "antiferromagnetic"}, "notes_on_the_results": {"notes": ["The longitudinal e is largest in size along a, at −0.98 C/m². Of that, +0.29 comes from the electrons with the atoms held, and −1.27 from the atoms' shifts, to which the vibration at 86 cm⁻¹ (55% Sm, 26% O and 17% Fe, by kinetic energy) gives −0.81.", "A plate's most nearly longitudinal thickness vibration has a coupling k² of up to 2.4%, with the plate's normal along a. Along it, the static permittivity with the cell held is 13.3, and the stiffness against stretching is 334 GPa. A shear thickness vibration's k² is up to 12.6%, with the normal along (x, y, z) = (0.00, −0.95, 0.30). Its motion is along (x, y, z) = (1.00, 0.00, 0.00), with an e of 1.00 C/m² in size and a stiffness at zero field of 53.2 GPa. The static permittivity along that normal is 14.6.", "In a film that its substrate holds in the plane, the transverse coefficient e₃₁,f, which is the charge on its faces for a stretch in the plane, is up to 1.69 C/m² in size, with the film's normal along a. With that normal, e₃₁,f is +1.69 C/m² for a stretch along (x, y, z) = (0.00, 0.95, 0.31), against +0.19 for one across that. Of the +1.69, −0.44 comes from the electrons with the atoms held, and +2.13 from the atoms' shifts, to which the vibration at 86 cm⁻¹ (55% Sm, 26% O and 17% Fe, by kinetic energy) gives +1.38. The harvesting figure e₃₁,f²/ε is up to 23.6 GPa, with the normal along a, where the film's relative permittivity is 13.6.", "In size, the largest longitudinal d is 10.8 pC/N, along a. The largest voltage coefficient g of a plate with electrodes on its faces, which is d over the free crystal's permittivity, both along its normal, is 73.9 mV m/N, along a. The largest shear coefficient of any cut is 25.2 pC/N in size, with the field along (x, y, z) = (0.00, −0.93, 0.36), and the shear in a plane that contains the field. The crystal isn't polar, so an equal pressure on all sides gives no polarisation.", "For comparison, the crystal was relaxed again and calculated wholly in PBEsol, with a U of 3.5 eV on Fe. Its volume there is 0.3% smaller. Its gap on the k-mesh is then 2.08 eV. That gives a largest longitudinal e of 1.05 C/m² and d of 14.0 pC/N. That relaxation, and any run in PBEsol with phonons or Berry phases, count in this record's times, but not in its values.", "The remaining notes are on the crystal's structure and ground state.", "Learned potentials relaxed some other structures of this formula and put them higher, and DFT didn't calculate them, so one may still be lower."]}, "run_times": {"this_property": ["Our DFT code, r²SCAN+U finite-difference Γ-point phonons with their ground state (40 atoms, 50 k-points, spin-polarised): 47 min on 16 vCPUs (Intel Xeon).", "Our DFT code, r²SCAN+U single point with Berry-phase polarisation, 30 runs (40 atoms, 4×4×4 k-mesh, spin-polarised): 13 s to 2.3 min each on 16 vCPUs, summing to 39 min.", "Our DFT code, HSE06 single point (40 atoms, 3×3×3 k-mesh, spin-polarised): 3.2 min on 16 vCPUs (AMD EPYC).", "Our DFT code, HSE06 DFPT permittivity and Born charges with their ground state (40 atoms, 3×3×3 k-mesh, spin-polarised): 35 min on 32 vCPUs (Intel Xeon).", "Our DFT code, PBEsol+U single point (40 atoms, 3×3×3 k-mesh, spin-polarised): 32 s on 4 vCPUs (AMD EPYC).", "Our DFT code, PBEsol+U single point (40 atoms, 108 k-points, spin-polarised): 25 s on 16 vCPUs (AMD EPYC).", "Our DFT code, PBEsol+U relaxation (40 atoms, 3×3×3 k-mesh, spin-polarised, 5 steps): 45 s on 16 vCPUs (AMD EPYC).", "Our DFT code, PBEsol+U single point with band energies, 2 runs (40 atoms, 108 k-points, spin-polarised): 57 s (bands at 28 k-points) and 75 s (bands at 43 k-points) on 16 vCPUs (AMD EPYC).", "Our DFT code, PBEsol+U DFPT Γ-point phonons, permittivity and Born charges with their ground state (40 atoms, 50 k-points, 72-point k-mesh for the field's response in a reduced basis, spin-polarised): 48 min on 16 vCPUs (AMD EPYC).", "Our DFT code, PBEsol+U single point with Berry-phase polarisation, 5 runs (40 atoms, 4×4×4 k-mesh, spin-polarised): 51 s to 3.6 min each on 16 vCPUs, summing to 13 min.", "Together these used 60 vCPU-hours."]}}